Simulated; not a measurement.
{"formula": "Ba6BiSb2Br3", "space_group": "C2/m", "property": "relaxed structure and formation energy", "method": {"name": "r²SCAN+rVV10", "program": "dft"}, "notes": ["A learned potential took the relaxation's first steps, and DFT finished it. No distortion of lower symmetry was looked for, except any that an order of spins or orbitals brings, so the crystal may be unstable against one.", "The values with spin–orbit coupling rest on a further run, with no atom moved. All the others leave it out.", "The hull is built from a list of measured and predicted phases of these elements, in the same method. Most of those were relaxed by a learned potential and then loosely by DFT, which in a few left the potential's cell as it was.", "Without spin–orbit coupling, which lowers free atoms of Tl, Pb, Bi and Po, the cohesive energy is too high.", "A label such as Ba1 counts that element's sites, in the structure's order.", "Our list of phases has no other structure of this formula, so none was compared.", "Its two gaps alone don't show whether spin–orbit coupling has inverted the bands.", "Without spin–orbit coupling, the gap in r²SCAN+rVV10 of a compound of Pb, Bi or Po can be far wider than the real one, as it is in PbTe and Bi₂Te₃.", "With spin–orbit coupling a gap in r²SCAN+rVV10 is usually too narrow, unless the bands are inverted, so it needn't be nearer the real one than the gap without."], "structure": {"cell": {"a": 21.083, "b": 5.023, "c": 9.603, "beta": 99.42}, "sites": [["Ba", "4i", 0.1648, 0, 0.0932], ["Ba", "4i", 0.1699, 0, 0.5765], ["Ba", "4i", 0.4969, 0, 0.7543], ["Bi", "2a", 0, 0, 0], ["Sb", "4i", 0.3334, 0, 0.6653], ["Br", "2c", 0, 0, 0.5], ["Br", "4i", 0.333, 0, 0.1659]], "relaxed_in": "r²SCAN+rVV10", "before_relaxation": {"source": "a calculated one from the Alexandria database", "space_group": "C2/m", "cell": {"a": 21.636, "b": 5.036, "c": 9.902, "beta": 101.29}, "sites": [["Ba", "4i", 0.164, 0, 0.0976], ["Ba", "4i", 0.1719, 0, 0.5734], ["Ba", "4i", 0.495, 0, 0.7551], ["Bi", "2a", 0, 0, 0], ["Sb", "4i", 0.3336, 0, 0.665], ["Br", "2c", 0, 0, 0.5], ["Br", "4i", 0.3327, 0, 0.1657]]}}, "values": {"formation_energy_eV_per_atom": -1.763, "energy_above_hull_meV_per_atom": 36, "cohesive_energy_eV_per_atom": 3.92, "band_gap_eV": 0.98, "gap_is_direct": false, "least_direct_gap_eV": 1.0, "density_g_per_cm3": 5.02, "volume_Å3_per_atom": 41.8, "magnetic_order": "none", "formation_energy_with_spin_orbit_eV_per_atom": -1.76, "band_gap_with_spin_orbit_eV": 0.68, "least_direct_gap_with_spin_orbit_eV": 0.74, "dimensions_of_bonding": 3, "is_polar": false, "nearest_neighbours_Å": {"Ba–Sb": 3.41, "Ba–Bi": 3.44, "Ba–Br": 3.5}, "neighbours": {"Ba1": "2 Sb at 3.41 Å, 1 Bi at 3.44 Å and 3 Br (1 at 3.50 and 2 at 3.54 Å)", "Ba2": "3 Sb at 3.41 Å and 3 Br (2 at 3.53 and 1 at 3.54 Å)", "Ba3": "1 Sb at 3.41 Å, 2 Bi at 3.44 Å and 3 Br (2 at 3.51 and 1 at 3.54 Å)", "Bi": "6 Ba at 3.44 Å [octahedron, angles 85 to 95°]", "Sb": "6 Ba at 3.41 Å [octahedron, angles 85 to 95°]", "Br1 and Br2": "6 Ba at 3.50 to 3.54 Å [BrBa₆ octahedron]"}, "lowest_mixture_of_other_formulas": [{"formula": "Ba5Sb3Br", "space_group": "P6_3/mcm", "share_of_atoms": 0.5, "formation_energy_eV_per_atom": -1.577, "structure_is_by_analogy": true}, {"formula": "BaBr2", "space_group": "Pnma", "share_of_atoms": 0.25, "formation_energy_eV_per_atom": -2.556, "structure_is_from": "the Materials Project"}, {"formula": "Ba5Bi3Br", "space_group": "P6_3/mcm", "share_of_atoms": 0.25, "formation_energy_eV_per_atom": -1.485, "structure_is_from": "our own calculations"}], "energy_above_that_mixture_meV_per_atom": 36}, "notes_on_the_results": {"notes": ["Through its 3 Br, each Ba shares edges with 3 Ba, and corners with 9 Ba (Ba–Br–Ba 90 to 180°). That count leaves out Bi and Sb.", "The formation energy is relative to bcc Ba, rhombohedral Bi, rhombohedral Sb and solid Br₂.", "No moments survive from a start with parallel spins.", "The band gap is indirect, from Γ to the zone-boundary point k = (1, 0, 0). The least direct gap lies at the zone-boundary point k = (1, 0, 0). Here k is in the reciprocal axes of the conventional cell."], "on_the_method": {"known_error": "On compounds with a large volume per atom in our tests, it missed measured formation enthalpies by 0.06 eV per atom and volumes by 1.7% on average. Its competing phases and elements may have used any of our builds. Put on one zero, their energies agreed within 0.13 meV per atom in nine of ten, but about one magnetic run in fifty ended in another state."}}, "run_times": {"relaxation_and_ground_state": ["The learned potential PET-MAD, first guess at the structure, which DFT may not use (12 atoms): 14 s on 4 vCPUs (Intel Xeon).", "r²SCAN+rVV10 single point, 2 runs (12 atoms): 17 s (24 k-points) and 36 s (25 k-points, spin-polarised) on 4 vCPUs (Intel Xeon).", "r²SCAN+rVV10 relaxation, 2 runs (12 atoms): 16 s (80 k-points, 2 steps) and 22 s (25 k-points, 8 steps) on 16 vCPUs (Intel Xeon).", "r²SCAN+rVV10 single point with band energies, 2 runs (12 atoms, 48 k-points): 14 s (bands at 17 k-points) and 25 s (bands at 88 k-points) on 16 vCPUs (Intel Xeon).", "r²SCAN+rVV10+SOC single point with band energies, 2 runs (12 atoms, 24 k-points): 30 s (bands at 11 k-points) and 39 s (with a search for the band edges over many further k-points) on 16 vCPUs (Intel Xeon).", "Together these used 43 vCPU-minutes."]}}